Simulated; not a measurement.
{"formula": "Mg5Ir2Cu", "space_group": "Pbam", "property": "relaxed structure and formation energy", "method": {"name": "r²SCAN", "program": "our DFT code", "known_error": "On alloys and other crystals with few anions or none in our tests, it missed measured formation enthalpies by 0.05 eV per atom and volumes by 1.5% on average. Its competing phases and elements may have used any of our builds. Put on one zero, their energies agreed within 0.13 meV per atom in nine of ten, but about one magnetic run in fifty ended in another state."}, "notes": ["A learned potential took the relaxation's first steps, and DFT finished it. No distortion of lower symmetry was looked for, except any that an order of spins or orbitals brings, so the crystal may be unstable against one.", "The values with spin–orbit coupling rest on a further run, with no atom moved. All the others leave it out. In our tests on six compounds, our DFT code and VASP differed by 0.01 eV per atom on average in the coupling's effect on the formation energy.", "The hull is built from a list of measured and predicted phases of these elements, in the same method. Most of those were relaxed by a learned potential and then loosely by DFT, which in a few left the potential's cell as it was.", "In our tests the cohesive energies of 22 transition metals missed by 0.4 eV per atom on average, and a compound carries its elements' errors in proportion.", "The states at the Fermi level are averaged over about 0.1 eV.", "A label such as Mg1 counts that element's sites, in the structure's order.", "The formation energy is relative to hcp Mg, fcc Ir and fcc Cu.", "Our list of phases has no other structure of this formula, so none was compared."], "values": {"formation_energy_eV_per_atom": -0.221, "energy_above_hull_meV_per_atom": 100, "cohesive_energy_eV_per_atom": 3.56, "band_gap_eV": 0.0, "states_at_fermi_level_per_eV_per_atom": 0.37, "unenhanced_sommerfeld_coefficient_mJ_per_K2_per_mol_of_atoms": 0.86, "density_g_per_cm3": 7.4, "volume_Å3_per_atom": 15.98, "magnetic_order": "none", "formation_energy_with_spin_orbit_eV_per_atom": -0.204, "band_gap_with_spin_orbit_eV": 0.0, "states_at_fermi_level_with_spin_orbit_per_eV_per_atom": 0.36, "dimensions_of_bonding": 3, "is_polar": false, "nearest_neighbours_Å": {"Mg–Cu": 2.61, "Mg–Ir": 2.72}, "neighbours": {"Mg1": "4 Ir at 2.75 Å, 2 Cu at 2.76 Å and 6 Mg (2 at 2.90 and 4 at 3.03 Å)", "Mg2": "1 Cu at 2.61 Å, 4 Ir (2 at 2.72 and 2 at 2.97 Å) and 7 Mg at 2.78 to 2.98 Å", "Mg3": "2 Cu at 2.64 Å, 4 Ir at 2.74 to 2.80 Å and 7 Mg at 2.96 to 3.08 Å", "Ir": "10 Mg at 2.72 to 2.97 Å and 2 Cu at 3.14 Å", "Cu": "8 Mg (2 at 2.61, 4 at 2.64 and 2 at 2.76 Å) and 4 Ir at 3.14 Å"}, "shortest_distances_of_other_pairs_Å": {"Ir–Ir": 3.46}, "lowest_mixture_of_other_formulas": [{"formula": "Mg3Ir", "space_group": "P6_3cm", "share_of_atoms": 0.667, "formation_energy_eV_per_atom": -0.35, "structure_is_from": "the Materials Project"}, {"formula": "Mg2IrCu3", "space_group": "R-3m", "share_of_atoms": 0.25, "formation_energy_eV_per_atom": -0.215, "structure_is_from": "Alexandria"}, {"formula": "MgIr", "space_group": "Cmce", "share_of_atoms": 0.083, "formation_energy_eV_per_atom": -0.401, "structure_is_from": "the Materials Project"}], "energy_above_that_mixture_meV_per_atom": 100}, "structure": {"cell": {"a": 5.528, "b": 10.801, "c": 4.281}, "sites": [["Mg", "2a", 0, 0, 0], ["Mg", "4g", 0.0973, 0.2637, 0], ["Mg", "4h", 0.1778, 0.6095, 0.5], ["Ir", "4h", 0.1742, 0.867, 0.5], ["Cu", "2c", 0, 0.5, 0]], "relaxed_in": "r²SCAN", "before_relaxation": {"source": "a calculated one from the Alexandria database", "space_group": "Pbam", "cell": {"a": 5.583, "b": 10.96, "c": 4.289}, "sites": [["Mg", "2a", 0, 0, 0], ["Mg", "4g", 0.087, 0.2629, 0], ["Mg", "4h", 0.1839, 0.6097, 0.5], ["Ir", "4h", 0.1808, 0.866, 0.5], ["Cu", "2c", 0, 0.5, 0]]}}, "notes_on_the_results": {"notes": ["No lower state came from starting with parallel or opposed spins."]}, "run_times": {"relaxation_and_ground_state": ["The learned potential PET-MAD, first guess at the structure, which DFT may not use (16 atoms): 10 s on 4 vCPUs (Intel Xeon).", "Our DFT code, r²SCAN single point, 3 runs (16 atoms): from 21 s (140 k-points, light settings) to 28 s (144 k-points, light settings) on 4 vCPUs (Intel Xeon), summing to 75 s.", "Our DFT code, r²SCAN single point, 9 runs: from 9 s (16 atoms, 140 k-points, spin-polarised, light settings) to 35 s (32 atoms, 72 k-points, spin-polarised, light settings) on 16 vCPUs, summing to 3.0 min.", "Our DFT code, r²SCAN relaxation (16 atoms, 168 k-points, 5 steps): 19 s on 16 vCPUs (Intel Xeon).", "Our DFT code, r²SCAN single point with band energies (16 atoms, 180 k-points, bands at 184 k-points): 18 s on 16 vCPUs (Intel Xeon).", "Our DFT code, r²SCAN single point with density of states (16 atoms, 108 k-points, 864-point k-mesh for the density of states): 19 s on 16 vCPUs (Intel Xeon).", "Our DFT code, r²SCAN+SOC single point with density of states (16 atoms, 108 k-points, 864-point k-mesh for the density of states): 99 s on 16 vCPUs (Intel Xeon).", "Together these used 96 vCPU-minutes."]}}